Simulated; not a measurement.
{"material": "amorphous SiO₂/largely crystalline HfO₂ with an oxide layer of Ti", "family": "dipole layers between amorphous silica and largely crystalline hafnia", "design": {"dopant": "Ti", "codopant": null, "share": 50}, "added_cations_1e14_per_cm2": {"Ti": 7.26}, "method": "Learned potentials made this structure. NEP89 quenched the two films, and PET-MAD relaxed them, and then, with every mass set to 25 u, melted the middle of the stack at 5000 K, held it at 3200 K for 4.5 ps, cooled it to 1400 K in 9 ps and then to 100 K, and relaxed it. r²SCAN at 500 eV (PAW, Γ point, dipole correction) then relaxed it for up to 12 steps, towards 0.12 eV/Å. Atoms tagged 0 stayed where the potentials put them, and those tagged 2 moved as one body. The undoped stacks' and crystalline oxides' values were calculated beforehand in the DFT code, with the same PAW files. A threshold shift is the vacuum step of a blank, which is the same stack with a layer of HfO₂, less this stack's.", "check_against_measurements": "This method missed its check: for six elements, differences between mean shifts were 0.32 V off, where 0.25 was allowed and predicting no change gives 0.44. That supports a large change's direction, and not its size. The other quantities are unchecked. Measured with Ti alone, in other stacks: about +0.25 V for 1 nm of its oxide (Maeng et al., Applied Physics Letters 96, 082905, 2010).", "limits": "There is no silicon channel, gate metal or fixed charge, and the layer was put at the interface by hand. The potentials have no explicit long-range electrostatics. PET-MAD's energies favour large dipoles more than r²SCAN's do, so it probably exaggerates differences between layers. The slab's free faces can set its gap. The melt's height is fixed by an assumed volume for each oxide, which the added thickness mostly repeats.", "note": "This is one small glass. Its step scatters from glass to glass by 0.6 to 1.2 V, depending on the layer, so only the mean of many is a prediction. A state's shares are as the DFT code divides it among the atoms, and another division would give other shares.", "zero_of_the_shifts": "The blank only adds HfO₂ to HfO₂, which should shift nothing, yet its vacuum step lies 0.26 ± 0.05 V from that of the stack with no layer, for an unknown cause. So the zero of these shifts is unsure by about that much, and those from the blank were mostly more negative than the measured ones. This layer's mean shift is negative from the blank and positive from the stack with no layer, so the calculation doesn't show which way it moves a threshold.", "threshold_shift_of_all_cells_V": {"mean": -0.029, "standard_error": 0.062, "cells": 127, "mean_from_the_stack_with_no_layer": 0.234}, "r2SCAN": {"vacuum_step_hafnia_less_silica_eV": -1.679, "slab_gap_eV": 3.293, "highest_filled_state_shares": {"O": 0.95, "Si": 0.0, "Hf": 0.05, "Ti": 0.0}, "lowest_empty_state_shares": {"O": 0.19, "Si": 0.0, "Hf": 0.03, "Ti": 0.78}, "threshold_shift_V": 0.284, "largest_force_left_eV_per_angstrom": 0.095, "dopants": {"Ti": {"effective_coordination_number": 4.18, "oxygen_bond_angstrom": 1.853, "share_of_its_oxygens_on_Si": 0.35, "share_of_its_oxygens_on_Hf": 0.65}}, "Si_O_Si_bridges": 42, "oxygens_on_one_Si": 12, "O_O_bonds": 0}, "structure_from_the_learned_potentials": {"cell_angstrom": [10.5, 10.5, 29.0], "elements": "O O Si O Si O O O O O Si Si O O O O O O O Si O O Si O O O O O Si O O O O Si O Si O Si O O Si O O O Si O O O Si O Si Si Si Si Si O O O O O O O O O Si Si Si Si O Si O Si O O O Hf O O O O O O O Hf Hf O O O O O Hf Hf O O O O O O Hf Hf O O Hf O Hf O O Hf Hf O Hf Hf O O Hf O Hf O O Hf O O O O O O Hf O Hf O O Hf O O O Hf O Hf Hf O O Hf Hf O O Ti Ti O O Ti Ti Ti O O O O O O Ti O O O O Ti Ti O O O", "tags": "111011001000011111000100110010101011101010011011010000000011000001111111212212121112222111212211112111111221122112221222212122221122111211222112111111111111111111111111", "positions_angstrom": [[3.596, 3.929, 11.223], [10.14, 4.415, 9.411], [2.3, 0.451, 9.444], [2.556, 7.418, 8.714], [2.547, 2.677, 11.382], [9.902, 1.375, 12.792], [2.048, 0.667, 7.887], [3.734, 3.728, 5.953], [1.379, 9.662, 9.796], [0.396, 8.59, 7.67], [4.088, 7.032, 8.364], [5.14, 9.681, 6.835], [4.251, 5.845, 7.276], [3.192, 1.492, 12.28], [1.107, 3.151, 11.946], [9.128, 3.79, 11.785], [0.397, 7.322, 10.074], [0.109, 6.175, 12.516], [7.866, 5.01, 7.564], [4.957, 4.532, 6.638], [5.914, 10.472, 8.036], [8.39, 10.441, 8.946], [1.022, 4.642, 8.527], [4.654, 8.32, 7.574], [7.24, 1.311, 10.782], [6.629, 9.261, 10.411], [7.579, 8.41, 7.865], [7.849, 2.363, 8.304], [10.126, 2.515, 11.685], [9.134, 9.117, 5.793], [6.912, 10.215, 17.598], [1.551, 3.405, 7.615], [7.392, 4.233, 9.919], [1.189, 8.236, 9.018], [7.752, 10.191, 12.853], [9.933, 7.092, 11.335], [4.872, 5.004, 15.292], [7.139, 3.821, 8.384], [2.874, 6.429, 11.779], [9.204, 5.132, 5.421], [3.331, 5.434, 10.6], [6.347, 9.361, 5.759], [3.873, 10.435, 6.162], [2.165, 5.058, 9.542], [6.79, 10.456, 11.575], [7.524, 7.031, 5.678], [2.829, 9.202, 15.003], [2.071, 1.947, 10.006], [2.306, 0.413, 6.303], [3.745, 0.058, 10.103], [7.704, 5.474, 6.016], [7.001, 9.549, 8.859], [0.225, 5.644, 5.809], [2.143, 3.384, 6.074], [7.676, 8.526, 6.24], [5.615, 3.677, 7.855], [6.231, 4.824, 5.609], [2.024, 1.841, 5.57], [4.518, 6.256, 9.762], [9.765, 1.832, 10.227], [0.423, 7.21, 5.353], [0.58, 5.734, 7.403], [1.295, 9.807, 5.638], [1.266, 4.502, 5.244], [0.193, 8.676, 6.078], [0.246, 6.393, 14.101], [8.869, 4.666, 10.438], [8.342, 1.419, 9.559], [8.701, 6.223, 10.777], [7.16, 9.312, 16.28], [5.338, 0.09, 12.239], [3.818, 0.081, 11.749], [9.156, 6.91, 21.921], [0.383, 3.088, 19.971], [7.406, 9.663, 23.694], [5.659, 8.374, 23.315], [5.939, 5.443, 18.003], [2.161, 4.391, 21.731], [4.042, 5.333, 19.985], [3.91, 1.98, 23.753], [9.257, 5.53, 17.856], [1.906, 0.394, 18.079], [7.471, 0.083, 20.105], [9.163, 3.132, 23.319], [0.408, 0.547, 22.22], [5.664, 4.382, 21.734], [0.412, 1.981, 23.748], [1.743, 7.022, 14.368], [0.345, 5.595, 20.043], [0.414, 0.38, 20.126], [9.157, 8.375, 23.313], [9.282, 9.644, 19.648], [3.904, 9.665, 23.689], [7.408, 7.223, 23.741], [3.852, 0.266, 20.147], [3.425, 8.038, 19.581], [3.667, 2.833, 19.941], [6.027, 7.875, 19.114], [7.408, 5.792, 22.215], [5.843, 6.821, 15.192], [4.43, 7.473, 16.562], [4.213, 9.869, 17.913], [5.613, 9.902, 19.46], [0.964, 8.214, 17.03], [4.077, 6.703, 18.344], [3.905, 7.225, 23.741], [3.908, 4.42, 23.686], [2.158, 4.226, 19.566], [0.299, 6.887, 18.399], [0.404, 9.666, 23.685], [3.907, 5.794, 22.215], [8.997, 4.148, 16.134], [7.457, 3.054, 19.548], [7.412, 1.978, 23.756], [3.909, 0.547, 22.227], [0.41, 4.421, 23.682], [5.412, 3.718, 19.632], [5.662, 9.633, 21.736], [2.159, 6.913, 21.917], [5.663, 3.129, 23.321], [2.161, 1.661, 21.932], [0.548, 8.387, 19.712], [5.658, 6.907, 21.924], [2.158, 5.864, 18.207], [2.156, 9.637, 21.731], [9.16, 4.386, 21.731], [2.161, 3.132, 23.317], [5.661, 1.658, 21.939], [2.226, 9.57, 19.605], [1.986, 2.931, 17.958], [9.159, 1.661, 21.935], [7.41, 0.544, 22.228], [9.407, 3.033, 17.867], [7.094, 2.672, 16.738], [7.633, 5.709, 20.029], [2.157, 8.377, 23.31], [9.982, 7.793, 14.581], [3.676, 1.572, 18.034], [0.407, 5.796, 22.209], [7.413, 4.419, 23.689], [9.152, 9.636, 21.734], [9.169, 4.263, 19.589], [0.415, 1.727, 18.503], [0.409, 7.225, 23.737], [4.583, 3.46, 17.687], [7.528, 1.646, 18.17], [3.104, 7.652, 13.111], [5.683, 1.506, 18.834], [9.417, 8.434, 12.02], [8.445, 8.584, 13.58], [5.804, 4.149, 16.486], [7.345, 6.814, 18.511], [10.318, 5.172, 15.043], [5.832, 9.325, 15.317], [9.305, 2.372, 15.232], [4.042, 1.091, 16.111], [7.314, 7.328, 13.796], [7.24, 7.704, 16.637], [1.082, 8.77, 15.353], [4.696, 7.312, 13.645], [3.028, 9.282, 12.289], [8.841, 7.934, 18.707], [7.335, 5.127, 15.733], [4.197, 9.798, 16.052], [9.424, 0.823, 14.432], [9.218, 0.558, 18.185], [0.372, 10.431, 15.03], [8.359, 9.812, 15.301]]}, "structure_after_r2SCAN": {"cell_angstrom": [10.5, 10.5, 29.0], "elements": "O O Si O Si O O O O O Si Si O O O O O O O Si O O Si O O O O O Si O O O O Si O Si O Si O O Si O O O Si O O O Si O Si Si Si Si Si O O O O O O O O O Si Si Si Si O Si O Si O O O Hf O O O O O O O Hf Hf O O O O O Hf Hf O O O O O O Hf Hf O O Hf O Hf O O Hf Hf O Hf Hf O O Hf O Hf O O Hf O O O O O O Hf O Hf O O Hf O O O Hf O Hf Hf O O Hf Hf O O Ti Ti O O Ti Ti Ti O O O O O O Ti O O O O Ti Ti O O O", "tags": "111011001000011111000100110010101011101010011011010000000011000001111111212212121112222111212211112111111221122112221222212122221122111211222112111111111111111111111111", "positions_angstrom": [[3.587, 3.839, 11.174], [10.151, 4.411, 9.443], [2.244, 0.456, 9.446], [2.556, 7.418, 8.714], [2.467, 2.663, 11.38], [9.905, 1.475, 13.018], [2.048, 0.667, 7.887], [3.734, 3.728, 5.953], [1.348, 9.658, 9.804], [0.396, 8.59, 7.67], [4.088, 7.032, 8.364], [5.14, 9.681, 6.835], [4.251, 5.845, 7.276], [3.042, 1.464, 12.31], [1.054, 3.178, 11.966], [9.093, 3.836, 11.85], [0.418, 7.292, 10.056], [0.298, 6.558, 12.646], [7.866, 5.01, 7.564], [4.957, 4.532, 6.638], [5.914, 10.472, 8.036], [8.381, 10.438, 9.003], [1.022, 4.642, 8.527], [4.654, 8.32, 7.574], [7.016, 1.365, 10.648], [6.53, 9.268, 10.385], [7.579, 8.41, 7.865], [7.849, 2.363, 8.304], [10.058, 2.541, 11.794], [9.134, 9.117, 5.793], [7.378, 10.841, 17.68], [1.551, 3.405, 7.615], [7.43, 4.292, 9.909], [1.189, 8.236, 9.018], [7.682, 10.359, 12.68], [10.002, 7.216, 11.37], [5.288, 5.543, 15.375], [7.139, 3.821, 8.384], [3.108, 6.318, 11.859], [9.204, 5.132, 5.421], [3.384, 5.366, 10.583], [6.347, 9.361, 5.759], [3.873, 10.435, 6.162], [2.161, 5.067, 9.56], [6.64, 10.517, 11.486], [7.524, 7.031, 5.678], [3.279, 9.837, 15.196], [1.957, 1.936, 10.017], [2.306, 0.413, 6.303], [3.684, 0.085, 10.128], [7.704, 5.474, 6.016], [7.001, 9.549, 8.859], [0.225, 5.644, 5.809], [2.143, 3.384, 6.074], [7.676, 8.526, 6.24], [5.615, 3.677, 7.855], [6.231, 4.824, 5.609], [2.024, 1.841, 5.57], [4.536, 6.225, 9.739], [9.633, 1.796, 10.395], [0.423, 7.21, 5.353], [0.58, 5.734, 7.403], [1.295, 9.807, 5.638], [1.266, 4.502, 5.244], [0.193, 8.676, 6.078], [0.57, 7.018, 14.164], [8.896, 4.707, 10.481], [8.267, 1.429, 9.586], [8.795, 6.244, 10.938], [7.588, 9.919, 16.362], [5.239, 0.133, 12.248], [3.724, 0.09, 11.768], [9.618, 7.564, 22.055], [0.842, 3.739, 20.13], [7.868, 10.316, 23.828], [6.121, 9.028, 23.448], [6.398, 6.032, 18.178], [2.623, 5.044, 21.865], [4.5, 6.007, 20.144], [4.372, 2.634, 23.887], [9.652, 6.187, 18.013], [2.375, 1.052, 18.237], [7.92, 0.72, 20.214], [9.624, 3.785, 23.453], [0.87, 1.2, 22.354], [6.126, 5.036, 21.868], [0.874, 2.634, 23.882], [2.143, 7.444, 14.426], [0.782, 6.252, 20.177], [0.858, 1.035, 20.264], [9.619, 9.028, 23.447], [9.732, 10.297, 19.771], [4.366, 10.318, 23.823], [7.87, 7.876, 23.875], [4.325, 0.93, 20.265], [3.949, 8.759, 19.674], [4.139, 3.506, 20.083], [6.492, 8.509, 19.207], [7.87, 6.445, 22.348], [6.232, 7.386, 15.259], [4.906, 7.995, 16.686], [4.702, 10.553, 17.975], [6.056, 10.522, 19.556], [1.3, 8.705, 16.998], [4.554, 7.34, 18.488], [4.367, 7.878, 23.874], [4.37, 5.073, 23.82], [2.618, 4.882, 19.71], [0.734, 7.519, 18.508], [0.866, 10.319, 23.819], [4.368, 6.447, 22.348], [9.388, 4.804, 16.312], [7.911, 3.688, 19.694], [7.874, 2.632, 23.889], [4.371, 1.2, 22.36], [0.872, 5.075, 23.816], [5.889, 4.406, 19.768], [6.124, 10.286, 21.87], [2.621, 7.566, 22.05], [6.124, 3.782, 23.455], [2.623, 2.314, 22.066], [1.03, 9.06, 19.744], [6.12, 7.56, 22.058], [2.614, 6.535, 18.381], [2.618, 10.29, 21.865], [9.622, 5.039, 21.865], [2.623, 3.786, 23.451], [6.123, 2.311, 22.073], [2.692, 10.238, 19.763], [2.437, 3.595, 18.112], [9.621, 2.315, 22.069], [7.872, 1.197, 22.362], [9.872, 3.701, 18.028], [7.559, 3.285, 16.864], [8.072, 6.348, 20.172], [2.619, 9.03, 23.444], [10.49, 8.558, 14.41], [4.131, 2.246, 18.173], [0.869, 6.449, 22.343], [7.875, 5.072, 23.823], [9.614, 10.29, 21.868], [9.613, 4.914, 19.743], [0.874, 2.395, 18.654], [0.871, 7.879, 23.87], [5.008, 4.141, 17.852], [7.967, 2.271, 18.315], [3.426, 7.652, 13.051], [6.142, 2.138, 18.936], [9.485, 8.652, 11.842], [8.774, 9.152, 13.453], [6.215, 4.731, 16.593], [7.808, 7.436, 18.601], [10.597, 5.951, 15.258], [6.246, 9.916, 15.419], [9.858, 3.082, 15.379], [4.508, 1.839, 16.22], [7.793, 7.845, 13.982], [7.703, 8.329, 16.745], [1.552, 9.377, 15.386], [5.048, 7.711, 13.672], [2.983, 9.266, 12.327], [9.282, 8.57, 18.888], [7.709, 5.764, 15.92], [4.652, 10.551, 16.13], [9.931, 1.417, 14.825], [9.684, 1.202, 18.296], [0.916, 11.104, 15.37], [8.733, 10.479, 15.325]]}, "run_times": ["melt and quench of 2 cells with the learned potential PET-MAD, 64 runs (168 atoms): 2,288 to 5,323 s each on 4 vCPUs (AMD EPYC, Intel Xeon).", "r²SCAN relaxation, 128 runs (168 atoms): 71 to 881 s each on 16 vCPUs (AMD EPYC, Intel Xeon).", "HSE06 single point, 4 runs (168 atoms): 429 to 846 s each on 16 vCPUs (AMD EPYC, Intel Xeon)."]}